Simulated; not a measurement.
{"material": "LaAg2", "space_group": "Imma (74)", "method": "Plane-wave PAW DFT in our DFT code, on a perfect, fully ordered crystal, which may really be disordered, or stable only at another pressure or temperature. The main method, r²SCAN, relaxed it at 0 K within its space group, and searched its primitive cell for a lower electronic or magnetic state. Its Fermi surface is in r²SCAN, PBEsol, LAK (the meta-GGA of Lebeda, Aschebrock and Kümmel), HSE06 and r²SCAN with spin–orbit coupling, all from that structure and any moments, with no further search. Spin–orbit coupling is left out unless it's named. The interpolated bands were cut into sheets at a row of energies, for a thermal mean at 295 K, and Chambers's formula was summed over the electrons' semiclassical orbits on them, without magnetic breakdown. Except in any section on phonons, the scattering isn't calculated. Every state is assumed to have either the same mean free path λ or the same relaxation time, whose size then cancels from the weak-field Hall coefficient. In r²SCAN, PBEsol, LAK, HSE06 and r²SCAN with spin–orbit coupling the sheets are the program's coarser ones, since the run with the usual ones failed. The Hall tensors for assumed scattering in r²SCAN, PBEsol, LAK, HSE06 and r²SCAN with spin–orbit coupling, at 295 K, and any bands' parts of them, come instead from further runs, in which our own code summed the weak-field limit of Chambers's formula over the sheets' triangles, with no orbits. Those sheets were cut at the usual accuracy, though in PBEsol, LAK, HSE06 and r²SCAN with spin–orbit coupling without the program's optional refinement.", "definitions": "The Hall tensor R is that of E = (R B) × J, and is negative for electrons. Its mean is a third of its trace. The Hall density is 1/|eR|, from that mean, and counts the carriers only for a single round pocket. ρλ is the resistivity times an equal path, and its mean is that of the mean conductivity. The Hall mobility is the size of the mean R over the mean resistivity, so in an anisotropic metal it mixes directions. It's left out where the anisotropy is extreme, or puts it above the mobility for every choice of axes. The ballistic conductance is per area of the named plane. x lies along a, y in the plane of a and b, and z at right angles to both.", "tests": "Our tests, as shares of a Hall tensor's largest component (or of 0.5e-10 m³/C, if that is more), for assumed scattering: in the main method, finer meshes and sheets moved about 4,000 metals' tensors at 0 K by a median 0.3%, about one in 100 by over 10%, and the worst by 56%. Our own sum over the triangles stands in for the orbits where the usual sheets failed, where ρλ differs over tenfold between directions, or where the tensors at 0 and 295 K lie very far apart. In PBEsol, VASP with BoltzTraP2 repeated 131 cells of up to 8 atoms within a median 2.5% for equal paths and 5% for equal times, though a tenth were over about 20% off, and the worst 73%. The finer settings moved the mean transverse magnetoresistance at 100 T nm by a median 0.3% of itself and up to 20%, where it's over 0.001%. HSE06's k-mesh is twice as coarse as the others', and neither it nor the phonons' meshes were tested.", "lab_check": "Our Hall coefficients missed their lab check, which was fixed beforehand for equal paths. In 15 nonmagnetic compounds at room temperature, two of them silicides and none an aluminide, the main method's differed from the measured ones by a median 59%, with one sign wrong, and 5 of 14 elements' signs were wrong too. For equal times the compounds' differed by 57%, with no sign wrong. With the phonons' own scattering they differed by 39%, with no sign wrong, in the 14 that gave a value. Most of the measurements are of films or were read off figures, and three doubtful ones were left out. Other studies of three of our worst misses, which we looked for only afterwards, differ from those used by up to tenfold and lie nearer to ours, so these figures may overstate our errors up to twofold.", "series": ["Crystals in Imma with 4 Ag and 2 X in the primitive cell: Hall coefficients"], "doubts": ["Some of these results are doubtful; see the notes after them."], "with_the_phonons'_scattering": "Its phonons weren't calculated, so its stability is unchecked too.", "Hall_coefficient_at_295_K_for_assumed_scattering_1e-10_m3_C": {"r²SCAN": {"equal_mean_free_paths": {"field along a": -2.62, "field along b": 0.746, "field along c": 0.076, "mean": -0.601}, "equal_relaxation_times": {"field along a": -2.49, "field along b": -0.406, "field along c": 0.179, "mean": -0.905}}, "PBEsol": {"equal_mean_free_paths": {"field along a": -3.06, "field along b": 0.371, "field along c": -0.009, "mean": -0.901}, "equal_relaxation_times": {"field along a": -2.42, "field along b": -0.612, "field along c": 0.498, "mean": -0.845}}, "LAK": {"equal_mean_free_paths": {"field along a": -3.24, "field along b": 1.26, "field along c": -0.149, "mean": -0.708}, "equal_relaxation_times": {"field along a": -2.98, "field along b": 0.301, "field along c": 0.22, "mean": -0.821}}, "HSE06": {"equal_mean_free_paths": {"field along a": -3.07, "field along b": 1.13, "field along c": 0.336, "mean": -0.532}, "equal_relaxation_times": {"field along a": -2.86, "field along b": 0.281, "field along c": 1.06, "mean": -0.506}}, "r²SCAN with spin–orbit coupling": {"equal_mean_free_paths": {"field along a": -2.58, "field along b": 0.736, "field along c": 0.107, "mean": -0.578}, "equal_relaxation_times": {"field along a": -2.53, "field along b": -0.327, "field along c": 0.328, "mean": -0.843}}}, "its_mean_for_equal_paths": {"sign": "All 5 methods with a value have it negative, though they share that assumption.", "range_across_methods_1e-10_m3_C": 0.369, "as_percent_of_their_mean_size": 56.0}, "from_that_mean": {"r²SCAN": {"sign": "as of electrons", "Hall_density_1e22_per_cm3": 10.4, "Hall_density_per_atom": 2.53, "Hall_mobility_for_each_nm_of_path_cm2_V_s": 0.4}, "PBEsol": {"sign": "as of electrons", "Hall_density_1e22_per_cm3": 6.93, "Hall_density_per_atom": 1.69, "Hall_mobility_for_each_nm_of_path_cm2_V_s": 0.6}, "LAK": {"sign": "as of electrons", "Hall_density_1e22_per_cm3": 8.81, "Hall_density_per_atom": 2.15, "Hall_mobility_for_each_nm_of_path_cm2_V_s": 0.467}, "HSE06": {"sign": "as of electrons", "Hall_density_1e22_per_cm3": 11.7, "Hall_density_per_atom": 2.86, "Hall_mobility_for_each_nm_of_path_cm2_V_s": 0.346}, "r²SCAN with spin–orbit coupling": {"sign": "as of electrons", "Hall_density_1e22_per_cm3": 10.8, "Hall_density_per_atom": 2.63, "Hall_mobility_for_each_nm_of_path_cm2_V_s": 0.382}}, "by_band_in_r²SCAN_for_equal_paths": {"about": "The bands near the Fermi level, upwards in energy, but for those with next to no part. Two that a screw axis sticks together on a face of the zone count as one.", "bands": [{"percent_of_the_conductivity": 3.3, "part_of_the_mean_Hall_coefficient_1e-10_m3_C": 0.869}, {"percent_of_the_conductivity": 45.1, "part_of_the_mean_Hall_coefficient_1e-10_m3_C": 2.72}, {"percent_of_the_conductivity": 48.4, "part_of_the_mean_Hall_coefficient_1e-10_m3_C": -3.35}, {"percent_of_the_conductivity": 3.2, "part_of_the_mean_Hall_coefficient_1e-10_m3_C": -0.84}]}, "magnetoresistance": {"about": "The rise of the resistivity in a field, in % and to no finer than 0.001, for equal paths. It depends only on the field times the path. A mean is over fields and currents along x, y and z. These values have no lab check.", "transverse_mean": {"r²SCAN": {"100 T nm": 2.8, "1000 T nm": 68.0}, "PBEsol": {"100 T nm": 2.8, "1000 T nm": 69.0}, "LAK": {"100 T nm": 2.6, "1000 T nm": 67.0}, "HSE06": {"100 T nm": 2.8, "1000 T nm": 68.0}, "r²SCAN with spin–orbit coupling": {"100 T nm": 2.7, "1000 T nm": 67.0}}, "longitudinal_mean": {"r²SCAN": {"100 T nm": 0.93, "1000 T nm": 19.0}, "PBEsol": {"100 T nm": 0.92, "1000 T nm": 19.0}, "LAK": {"100 T nm": 0.9, "1000 T nm": 19.0}, "HSE06": {"100 T nm": 0.92, "1000 T nm": 19.0}, "r²SCAN with spin–orbit coupling": {"100 T nm": 0.86, "1000 T nm": 19.0}}, "in_r²SCAN_at_100_T_nm": {"field along x": {"current along x": 0.78, "current along y": 1.7, "current along z": 2.8}, "field along y": {"current along x": 1.7, "current along y": 1.2, "current along z": 4.2}, "field along z": {"current along x": 1.9, "current along y": 4.4, "current along z": 0.84}}}, "Fermi_surface": {"r²SCAN": {"rho_lambda_1e-16_ohm_m2": {"along a": 12.9, "along b": 17.8, "along c": 15.1, "mean": 15.0}, "mean_speed_1e5_m_s": 4.59, "ballistic_conductance_1e15_S_m2": {"(001)": 0.478, "(100)": 0.538, "(010)": 0.426, "(110)": 0.523, "(101)": 0.528, "(011)": 0.471, "(111)": 0.52}}, "PBEsol": {"rho_lambda_1e-16_ohm_m2": {"along a": 13.3, "along b": 17.7, "along c": 14.6, "mean": 15.0}, "mean_speed_1e5_m_s": 4.37, "ballistic_conductance_1e15_S_m2": {"(001)": 0.487, "(100)": 0.526, "(010)": 0.427, "(110)": 0.514, "(101)": 0.523, "(011)": 0.476, "(111)": 0.517}}, "LAK": {"rho_lambda_1e-16_ohm_m2": {"along a": 13.5, "along b": 16.9, "along c": 15.5, "mean": 15.2}, "mean_speed_1e5_m_s": 4.46, "ballistic_conductance_1e15_S_m2": {"(001)": 0.468, "(100)": 0.518, "(010)": 0.44, "(110)": 0.514, "(101)": 0.514, "(011)": 0.474, "(111)": 0.512}}, "HSE06": {"rho_lambda_1e-16_ohm_m2": {"along a": 13.2, "along b": 18.0, "along c": 15.7, "mean": 15.4}, "mean_speed_1e5_m_s": 5.29, "ballistic_conductance_1e15_S_m2": {"(001)": 0.463, "(100)": 0.525, "(010)": 0.417, "(110)": 0.514, "(101)": 0.516, "(011)": 0.46, "(111)": 0.51}}, "r²SCAN with spin–orbit coupling": {"rho_lambda_1e-16_ohm_m2": {"along a": 12.9, "along b": 18.0, "along c": 15.3, "mean": 15.1}, "mean_speed_1e5_m_s": 4.57, "ballistic_conductance_1e15_S_m2": {"(001)": 0.473, "(100)": 0.537, "(010)": 0.423, "(110)": 0.522, "(101)": 0.526, "(011)": 0.467, "(111)": 0.518}}}, "at_0_K": {"Hall_coefficient_1e-10_m3_C": {"r²SCAN": {"equal_mean_free_paths": {"field along a": -2.43, "field along b": 0.978, "field along c": -0.002, "mean": -0.484}, "equal_relaxation_times": {"field along a": -2.3, "field along b": -0.22, "field along c": 0.203, "mean": -0.771}}}, "largest_change_of_a_component_with_finer_meshes_and_sheets_in_r²SCAN": {"equal_mean_free_paths": {"1e-10_m3_C": 0.005, "percent_of_the_largest_component": 0.2}, "equal_relaxation_times": {"1e-10_m3_C": 0.009, "percent_of_the_largest_component": 0.4}}}, "copper_calculated_likewise": {"Hall_coefficient_at_295_K_1e-10_m3_C": {"with_the_phonons'_scattering": {"r²SCAN": -0.399, "PBEsol": -0.389, "RPBE": -0.477}, "equal_mean_free_paths": {"r²SCAN": -0.357, "PBEsol": -0.358, "LAK": -0.35, "HSE06": -0.375}, "equal_relaxation_times": {"r²SCAN": -0.452, "PBEsol": -0.453, "LAK": -0.444, "HSE06": -0.472}}, "transverse_magnetoresistance_at_100_T_nm_percent": {"r²SCAN": 0.027, "PBEsol": 0.027, "LAK": 0.027, "HSE06": 0.028}}, "structure_in_r²SCAN": {"conventional_cell": {"lengths_A": [4.8364, 7.3429, 8.233], "angles_deg": [90.0, 90.0, 90.0]}, "primitive_vectors_A": [[-2.4182, 3.6714, 4.1165], [2.4182, -3.6714, 4.1165], [2.4182, 3.6714, -4.1165]], "fractional_sites": [["La", 0.2839, 0.0339, 0.25], ["La", 0.7161, 0.9661, 0.75], ["Ag", 0.7074, 0.6658, 0.0417], ["Ag", 0.1241, 0.6658, 0.4583], ["Ag", 0.8759, 0.3342, 0.5417], ["Ag", 0.2926, 0.3342, 0.9583]]}, "notes_on_the_results": {"doubts": ["In HSE06 the program warned of a possible lower state, with a gap or unpaired spins, though true metals can get that warning too. None was searched for.", "For a field along at least one axis, the Hall coefficient's sign depends on the scattering.", "In r²SCAN its bands' parts of the mean Hall coefficient for equal paths nearly cancel, so unequal scattering could change even its sign."]}, "run_times": ["r²SCAN relaxation of the crystal, with a search for lower electronic states, in our DFT code (6 atoms): 910 s on 32 vCPUs (AMD EPYC 9755).", "r²SCAN Fermi sheets at 295 K, with their orbits in a magnetic field, in our DFT code, in which at least one calculation stopped for want of memory: 121 s on 16 vCPUs (Intel Xeon).", "r²SCAN Fermi sheets at 295 K, with their orbits in a magnetic field, in our DFT code (6 atoms): 162 s on 16 vCPUs (AMD EPYC).", "r²SCAN Fermi sheets at 0 K, with their orbits in a magnetic field, in our DFT code, 2 runs (6 atoms): 114 to 182 s each on 16 vCPUs (AMD EPYC, Intel Xeon).", "PBEsol Fermi sheets at 295 K, with their orbits in a magnetic field, in our DFT code, in which at least one calculation stopped for want of memory: 59 s on 16 vCPUs (AMD EPYC).", "PBEsol Fermi sheets at 295 K, with their orbits in a magnetic field, in our DFT code (6 atoms): 66 s on 16 vCPUs (AMD EPYC).", "LAK Fermi sheets at 295 K, with their orbits in a magnetic field, in our DFT code, in which at least one calculation stopped for want of memory: 107 s on 16 vCPUs (Intel Xeon).", "LAK Fermi sheets at 295 K, with their orbits in a magnetic field, in our DFT code (6 atoms): 130 s on 16 vCPUs (Intel Xeon).", "HSE06 Fermi sheets at 295 K, with their orbits in a magnetic field, in our DFT code, in which at least one calculation stopped for want of memory: 303 s on 16 vCPUs (Intel Xeon).", "HSE06 Fermi sheets at 295 K, with their orbits in a magnetic field, in our DFT code (6 atoms): 138 s on 16 vCPUs (Intel Xeon).", "r²SCAN with spin–orbit coupling Fermi sheets at 295 K, with their orbits in a magnetic field, in our DFT code, in which at least one calculation stopped for want of memory: 470 s on 16 vCPUs (Intel Xeon).", "r²SCAN with spin–orbit coupling Fermi sheets at 295 K, with their orbits in a magnetic field, in our DFT code (6 atoms): 228 s on 16 vCPUs (Intel Xeon).", "r²SCAN Fermi sheets at 295 K, for the sum over their triangles, in our DFT code, 2 runs (6 atoms): 65 to 461 s each on 16 vCPUs (AMD EPYC).", "PBEsol Fermi sheets at 295 K, for the sum over their triangles, in our DFT code (6 atoms): 48 s on 16 vCPUs (AMD EPYC).", "LAK Fermi sheets at 295 K, for the sum over their triangles, in our DFT code (6 atoms): 62 s on 16 vCPUs (AMD EPYC).", "HSE06 Fermi sheets at 295 K, for the sum over their triangles, in our DFT code (6 atoms): 264 s on 16 vCPUs (Intel Xeon).", "r²SCAN with spin–orbit coupling Fermi sheets at 295 K, for the sum over their triangles, in our DFT code (6 atoms): 248 s on 16 vCPUs (AMD EPYC)."]}